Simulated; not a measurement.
{"formula": "CaTiSiO5", "space_group": "C2/c", "property": "band gap under pressure", "method": {"name": "r²SCAN, from cells of slightly less and more volume with the shape and atoms relaxed, at 0 K", "program": "dft", "known_error": "In our tests of r²SCAN on nine mostly stiff crystals without moments, the gap's dE/d ln V was on average 1.0 eV from the measured one and its dE/dP 7 meV per GPa, though a soft crystal's error per GPa can be many times that."}, "notes": ["The remaining notes are on the crystal's structure and ground state.", "A measured crystal that otherwise matches it is reported with a distortion to a lower symmetry, which the calculated one lacks.", "In a wide-gap oxide of Ti, V, Nb, Ta, Mo or W, the gap in r²SCAN is typically 0 to 15% below the measured edge of absorption, by our tests."], "values": {"gap_slope_with_pressure_meV_per_GPa": 23.7, "gap_slope_with_log_volume_eV": -3.11, "least_direct_gap_slope_with_log_volume_eV": -2.26, "hydrostatic_bulk_modulus_GPa": 132}, "measured": ["The measured bulk modulus is 123.3 GPa, by high-pressure x-ray diffraction, on a powder, for the crystal whose published structure has space group P2_1/c (Angel et al., American Mineralogist, 1999).", "A bulk modulus that is fitted to volumes under pressure depends on how fast the fit lets it rise with pressure, and can be off by several per cent. At room temperature it also tends to lie below its value at 0 K.", "Measured: bulk modulus 131.4 GPa (titanite A2/a, isothermal, high-pressure A2/a phase, fit to data above 3.6 GPa, K' fixed at 4, high-pressure X-ray diffraction).", "Measured: bulk modulus 131.4 GPa (titanite structure, A2/a, isothermal, high-pressure phase, fit to data above 3.6 GPa, K' fixed at 4, high-pressure X-ray diffraction)."], "structure": {"cell": {"a": 6.574, "b": 8.697, "c": 7.038, "beta": 113.81}, "sites": [["Ca", "4e", 0, 0.3296, 0.25], ["Ti", "4a", 0, 0, 0], ["Si", "4e", 0, 0.681, 0.25], ["O", "4e", 0, 0.0702, 0.25], ["O", "8f", 0.1013, 0.2125, 0.6169], ["O", "8f", 0.1853, 0.4352, 0.9102]], "relaxed_in": "r²SCAN", "starting_structure": "a calculated one from the Materials Project"}, "ground_state": {"method": "r²SCAN", "program": "dft", "energy_above_hull_meV_per_atom": 0, "band_gap_eV": 3.47, "magnetic_order": "none"}, "notes_on_the_results": {"notes": ["With 2% less and more volume (steps of 0.02 in ln V), and the shape and atoms relaxed, the pressure changes by +2.75 and −2.52 GPa, which is a bulk modulus of 132 GPa. Each 1% of volume changes a by 0.50%, b by 0.20% and c by 0.40%, and the angles too.", "The r²SCAN gap changes by +63 meV when squeezed and by −61 meV when stretched, so dE/d ln V is −3.11 eV and dE/dP is 23.7 meV per GPa.", "The least direct gap changes by +45 meV when squeezed and by −45 meV when stretched, so its dE/d ln V is −2.26 eV and its dE/dP is 17.2 meV per GPa."]}, "run_times": {"this_property": ["r²SCAN relaxation in a fixed cell, 9 runs (16 atoms, 245 k-points): from 11 s (1 step) to 22 s (5 steps) on 16 vCPUs (AMD EPYC), summing to 2.3 min.", "r²SCAN single point with band energies, 3 runs (16 atoms, 48 k-points, bands at 54 k-points): 13 to 14 s each on 4 vCPUs (AMD EPYC), summing to 40 s.", "Together these used 39 vCPU-minutes."]}}